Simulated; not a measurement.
{"formula": "MgIr4B4", "space_group": "P4_2/nmc", "property": "plasma frequency and Fermi velocity", "method": {"name": "r²SCAN", "program": "The DFT code and BoltzTraP2 26.3.1", "known_error": "In our tests on 28 metals, its plasma frequencies missed the measured ones by 13% in the median and were mostly too high, most of all in the magnets Fe and FeSn, at 1.7 and 2.6 times the measured."}, "notes": ["BoltzTraP2 interpolated the bands from 630 irreducible k-points. The sums over the Fermi surface are at 300 K, without spin–orbit coupling. The plasma frequency is Drude's, unscreened. All electrons are taken to have one mean free path λ, which isn't calculated. Correlations that make electrons heavier are left out."], "caution": "The crystal's structure or ground state is in some doubt; see the notes after the results.", "structure": {"origin_choice": 2, "cell": {"a": 5.4, "c": 7.123}, "sites": [["Mg", "2a", 0.75, 0.25, 0.75], ["Ir", "8g", 0.25, 0.504, 0.5967], ["B", "8g", 0.25, 0.0737, 0.8967]], "relaxed_in": "r²SCAN", "starting_structure": "a calculated one from the Alexandria database"}, "values": {"plasma_frequency_eV": 3.91, "rms_fermi_velocity_1e5_m_per_s": 4.84, "resistivity_times_mean_free_path_1e-16_ohm_m2": 16.6, "lowest_plasma_frequency_eV": 3.27, "highest_plasma_frequency_eV": 4.2, "resistivity_times_mean_free_path_along_best_axis_1e-16_ohm_m2": 14.9, "resistivity_times_mean_free_path_along_worst_axis_1e-16_ohm_m2": 21.6}, "ground_state": {"method": "r²SCAN", "program": "dft", "energy_above_hull_meV_per_atom": 89, "magnetic_order": "none"}, "notes_on_the_results": {"notes": ["The plasma frequency is 4.20 eV in the ab plane and 3.27 along c, with a root mean square of 3.91. On their own k-mesh, these sums have 0.29 states per eV and atom at the Fermi level.", "The resistivity times λ is 14.9 × 10⁻¹⁶ Ω m² in the ab plane and 21.6 along c, with a harmonic mean of 16.6.", "The remaining notes are on the crystal's structure and ground state.", "Another structure of this formula, one from Alexandria in space group P4_2/n, lies 66 meV per atom below the crystal."]}, "run_times": {"this_property": ["r²SCAN single point with band energies, 7 runs (18 atoms, 200 k-points): from 10 s (bands at 48 k-points) to 29 s (bands at 320 k-points) on 16 vCPUs, summing to 2.2 min.", "BoltzTraP2, band interpolation and Boltzmann transport, 4 runs (18 atoms, 5 bands): from 4 s (245 irreducible k-points) to 5 s (630 irreducible k-points) on 4 vCPUs (Intel Xeon), summing to 19 s.", "Together these used 36 vCPU-minutes."]}}